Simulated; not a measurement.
{"formula": "Ba4AgTe3", "space_group": "Pmmm", "property": "electric field gradients and quadrupole couplings", "method": {"name": "r²SCAN+rVV10", "program": "dft", "known_error": "In our tests on 74 crystals, 83 quadrupole couplings of various elements lay typically 10% from the measured ones, and within 25% four times in five, though small ones can be far off."}, "notes": ["The gradients are for atoms at rest. Vzz is the tensor's principal value of largest size. A coupling is the size of eQVzz/h, for the isotope's tabulated quadrupole moment Q (Stone, IAEA, INDC(NDS)-0833, 2021). A site's number counts its element's sites in the structure's order.", "Spin–orbit coupling is left out, which can move the gradients at and beside Te. In our tests it moved some heavy elements' by next to nothing, and Bi's in Bi₂Se₃ by over half."], "caution": "Some of these results are doubtful; see the notes after them.", "values": {"sites": {"Ag": {"Vzz_1e21_V_per_m2": -6.38, "asymmetry": 0.09}, "Ba1": {"Vzz_1e21_V_per_m2": 10.5, "asymmetry": 0.06, "Vzz_axis": "along b (towards a neighbouring Ag)", "isotope": "137Ba", "quadrupole_coupling_size_MHz": 59.8, "highest_NQR_line_MHz": 29.9}, "Ba2": {"Vzz_1e21_V_per_m2": -0.66, "asymmetry": 0.97, "Vzz_axis": "along b (towards a neighbouring Te)", "isotope": "137Ba", "quadrupole_coupling_size_MHz": 3.75, "highest_NQR_line_MHz": 2.15}, "Ba3": {"Vzz_1e21_V_per_m2": 5.25, "asymmetry": 0.5, "Vzz_axis": "along a", "isotope": "137Ba", "quadrupole_coupling_size_MHz": 29.9, "highest_NQR_line_MHz": 15.6}, "Te1": {"Vzz_1e21_V_per_m2": 3.49, "asymmetry": 0.41}, "Te2": {"Vzz_1e21_V_per_m2": 0.38, "asymmetry": 0.68}}}, "structure": {"cell": {"a": 4.898, "b": 6.956, "c": 9.96}, "sites": [["Ag", "1a", 0, 0, 0], ["Ba", "1e", 0, 0.5, 0], ["Ba", "1g", 0, 0.5, 0.5], ["Ba", "2s", 0.5, 0, 0.2522], ["Te", "1c", 0, 0, 0.5], ["Te", "2t", 0.5, 0.5, 0.2491]], "relaxed_in": "r²SCAN+rVV10", "starting_structure": "a calculated one from the Open Quantum Materials Database"}, "ground_state": {"method": "r²SCAN+rVV10", "program": "dft", "energy_above_hull_meV_per_atom": 97, "magnetic_order": "none"}, "notes_on_the_results": {"notes": ["At Ag, Te1 and Te2, a coarser mesh of k-points may change the gradient by up to a quarter, or by 0.04 × 10²¹ V/m² where it is small.", "Where the asymmetry is near 1, Vzz's sign and axis say little.", "The remaining notes are on the crystal's structure and ground state.", "The crystal's relaxation began in space group Pm with 8 atoms in the primitive cell, and ended within 0.03 Å of the higher symmetry of space group Pmmm."]}, "run_times": {"this_property": ["r²SCAN+rVV10 single point with electric field gradients, 2 runs (8 atoms): 27 s (560 k-points) and 2.0 min (1,176 k-points) on 16 vCPUs."]}}